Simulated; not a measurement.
{"material": "amorphous Ge₃₈As₂₃Te₃₉", "family": "selector and phase-change alloys", "design": {"base": "As", "second": "Ge", "second_percent": 38, "third": "Te", "third_percent": 39, "fourth": null, "fourth_percent": 0}, "nominal_atomic_percent": {"As": 23.0, "Ge": 38.0, "Te": 39.0}, "method": "One cell of this glass, which learned potentials quenched from the melt and DFT then relaxed. One cell's values scatter about the glass's. The melts were cooled under a load, which was chosen to bring six trial glasses near their measured densities. So fast a quench leaves more disorder than a real glass has, and the composition may really crystallise or unmix. VASP then calculated the cells in r²SCAN+rVV10 at one k-point, without spin. A cell counts as relaxed if no force is over 0.15 eV/Å. A learned potential proposes how the ions follow a strain or a field, and directions in which it slides are pinned. That can leave one cell's modulus a fifth too high. The moduli are Voigt's averages, an upper bound. Neighbours are counted within 0.4 Å of the sum of their covalent radii but not across four-membered rings, and their means are over the atoms. The mean bond length averages each kind of bond's median. The formation energy is from the elements' crystals and molecules, whose runs had their own cutoff and k-meshes, with no correction. The electrons' responses are plain r²SCAN's. The spectrum is of independent electrons on a finer mesh, with the empty bands raised by HSE06's shift. Tauc's line is fitted where α is 100,000 to 400,000 per cm. The index is at 1550 nm, from that spectrum alone. The index leaves out the defects' absorption, below the Tauc gap or under 0.25 eV in r²SCAN. A nearly gapless cell's index can be a fifth from the others'.", "check_against_measurements": {"summary": "Against measurements on chalcogenide films and glasses, this method's mean error, and its root-mean-square error in a change, were: density 3% low and 4% (32 cases, and 1 with no value); Young's modulus 14% low and 20% (32 cases); index 7% high and 11% (18 cases); dielectric constant κ 4% high and 24% (8 cases, and 2 with no value); Tauc gap 22% low and 29% (27 cases). Over amorphous materials of all sorts, they were 1% high and 2% for 50 bond lengths, and 1% high and 13% for 53 coordination numbers. Between like materials the Tauc gap did no better than predicting no change. There were too few cases to judge dielectric constant κ. No formation energy or thermal conductivity was compared.", "properties": {"density": {"bar": "met", "least_change_taken_as_resolved": "10%"}, "Young's modulus": {"bar": "missed, with an error in a change of 20%, against a bar of 13% and 44% for predicting no change", "least_change_taken_as_resolved": "22%"}, "refractive index": {"bar": "missed, with an error in a change of 11%, against a bar of 3.5% and 22% for predicting no change", "least_change_taken_as_resolved": "13%"}, "mean bond length": {"bar": "missed, with an error in a change of 2.7% among films, against a bar of 2% and 22% for predicting no change", "least_change_taken_as_resolved": "4%"}, "mean coordination number": {"bar": "missed, with an error in a change of 13% (15% among films), against a bar of 10% and 69% for predicting no change", "least_change_taken_as_resolved": "17%"}}, "failed": {"Tauc gap, between like materials": "an error in a change of 29%, against a bar of 9% and 24% for predicting no change"}}, "atoms_in_the_cell": {"As": 24, "Ge": 39, "Te": 40}, "density_g_per_cm3": 5.32, "youngs_modulus_gpa": 27.76, "mean_coordination": 2.99, "mean_bond_length_angstrom": 2.62, "formation_energy_ev_per_atom": 0.078, "static_dielectric_constant": 23.319, "refractive_index": 4.702, "tauc_gap_ev": 0.446, "bulk_modulus_gpa": 21.748, "shear_modulus_gpa": 10.782, "electronic_dielectric_constant": 16.032, "hse06_gap_between_levels_at_gamma_ev": 0.88, "failures": [], "structure_from_the_learned_potential": {"cubic_cell_side_angstrom": 14.421, "positions_angstrom": {"As": [[5.836, 13.077, 13.701], [12.689, 1.143, 9.972], [11.411, 13.655, 12.237], [7.651, 8.274, 3.177], [6.597, 10.023, 4.581], [13.797, 4.6, 12.475], [5.349, 10.609, 1.728], [2.722, 13.4, 0.404], [1.548, 8.006, 13.374], [2.53, 11.118, 13.931], [13.726, 13.728, 13.049], [2.607, 6.024, 14.383], [1.072, 8.876, 5.597], [4.563, 6.281, 12.865], [9.493, 9.657, 2.203], [13.899, 1.588, 12.07], [8.09, 11.947, 13.706], [3.244, 7.914, 11.508], [4.974, 10.702, 13.674], [4.865, 13.062, 1.656], [2.836, 5.751, 10.404], [9.86, 8.157, 0.183], [1.052, 13.547, 2.258], [3.0, 10.387, 5.183]], "Ge": [[13.667, 7.04, 13.0], [9.979, 13.469, 14.26], [12.914, 2.13, 6.598], [10.435, 2.4, 1.729], [11.236, 7.828, 4.845], [13.865, 9.723, 3.921], [1.857, 4.69, 12.46], [8.842, 3.924, 10.34], [7.391, 5.734, 7.702], [10.408, 1.414, 4.089], [12.34, 12.004, 10.63], [7.488, 4.761, 3.3], [8.066, 7.545, 11.218], [12.318, 8.1, 0.505], [6.244, 0.662, 3.437], [0.165, 11.195, 2.1], [7.892, 10.101, 6.749], [5.117, 1.545, 1.321], [1.744, 6.689, 4.471], [13.833, 2.924, 8.756], [13.935, 13.49, 9.472], [13.367, 5.018, 10.03], [12.297, 8.175, 11.25], [5.988, 1.76, 10.665], [4.701, 8.597, 5.152], [12.776, 7.767, 2.895], [14.41, 3.404, 3.733], [11.276, 6.422, 9.685], [2.914, 1.956, 5.19], [7.615, 4.75, 13.988], [7.73, 11.3, 1.584], [8.744, 1.548, 7.727], [13.492, 0.002, 0.987], [5.304, 13.94, 7.668], [12.627, 9.572, 7.649], [7.746, 12.301, 10.233], [0.605, 9.979, 8.356], [5.81, 9.706, 8.074], [1.701, 1.316, 11.094]], "Te": [[11.687, 10.473, 5.283], [6.337, 9.886, 10.602], [5.717, 2.164, 7.995], [1.985, 2.573, 8.817], [14.369, 12.368, 7.179], [11.372, 13.385, 2.132], [7.756, 12.799, 7.478], [2.299, 9.767, 1.788], [11.819, 3.778, 4.854], [8.144, 13.223, 3.388], [5.314, 13.485, 10.533], [12.952, 10.612, 0.128], [8.759, 1.306, 10.551], [1.913, 13.2, 10.555], [14.126, 10.15, 11.053], [10.146, 9.471, 12.292], [0.236, 6.093, 2.4], [12.571, 6.926, 6.899], [0.729, 6.73, 9.203], [5.601, 4.152, 1.356], [4.134, 6.786, 3.421], [4.784, 7.367, 7.495], [3.221, 2.474, 12.829], [9.594, 4.958, 1.559], [10.676, 10.829, 9.028], [3.627, 11.171, 7.689], [8.971, 7.777, 8.558], [13.044, 2.587, 1.095], [8.845, 6.791, 5.006], [6.491, 5.09, 10.277], [0.306, 0.917, 5.097], [1.386, 4.639, 5.958], [2.682, 2.054, 2.478], [8.94, 1.446, 14.225], [11.177, 0.233, 6.972], [6.671, 7.366, 14.038], [9.913, 4.077, 7.975], [7.907, 2.471, 4.747], [4.464, 13.903, 5.03], [10.196, 5.368, 12.04]]}}, "structure_relaxed_by_dft": {"cubic_cell_side_angstrom": 14.484, "positions_angstrom": {"As": [[5.802, 13.056, 13.702], [12.706, 1.165, 10.114], [11.462, 13.691, 12.352], [7.746, 8.238, 3.167], [6.716, 9.95, 4.611], [13.921, 4.611, 12.571], [5.355, 10.627, 1.761], [2.685, 13.387, 0.336], [1.62, 7.95, 13.538], [2.555, 11.045, 14.02], [13.773, 13.761, 13.147], [2.647, 5.934, 0.028], [1.109, 8.787, 5.661], [4.627, 6.232, 12.993], [9.571, 9.686, 2.222], [13.968, 1.591, 12.183], [8.083, 12.004, 13.797], [3.29, 7.836, 11.627], [5.014, 10.646, 13.781], [4.836, 13.111, 1.558], [2.885, 5.686, 10.486], [9.895, 8.165, 0.179], [1.044, 13.547, 2.235], [3.011, 10.333, 5.178]], "Ge": [[13.804, 7.064, 13.038], [9.971, 13.535, 14.354], [13.001, 2.117, 6.712], [10.436, 2.403, 1.784], [11.332, 7.786, 4.872], [13.982, 9.7, 3.986], [1.914, 4.61, 12.555], [8.87, 4.093, 10.327], [7.31, 5.914, 7.617], [10.419, 1.382, 4.154], [12.319, 12.002, 10.71], [7.384, 4.81, 3.195], [8.068, 7.887, 11.196], [12.37, 8.065, 0.478], [6.35, 0.643, 3.53], [0.126, 11.197, 2.123], [8.058, 10.12, 6.771], [5.06, 1.425, 1.443], [1.745, 6.648, 4.398], [13.929, 2.93, 8.893], [13.886, 13.541, 9.563], [13.452, 5.021, 10.154], [12.378, 8.143, 11.272], [5.939, 2.054, 10.533], [4.769, 8.582, 5.182], [12.876, 7.769, 2.879], [14.416, 3.381, 3.744], [11.316, 6.336, 9.671], [2.864, 2.066, 5.279], [7.692, 4.746, 13.924], [7.759, 11.313, 1.634], [8.937, 1.631, 7.748], [13.518, 14.468, 1.009], [5.75, 0.03, 7.49], [12.62, 9.548, 7.738], [7.696, 12.625, 10.17], [0.567, 10.093, 8.353], [5.871, 9.913, 8.066], [1.684, 1.217, 11.189]], "Te": [[11.799, 10.473, 5.33], [6.353, 10.172, 10.624], [5.784, 2.617, 7.904], [2.024, 2.439, 8.887], [14.397, 12.49, 7.233], [11.403, 13.428, 2.157], [7.952, 12.987, 7.414], [2.292, 9.792, 1.865], [11.831, 3.698, 4.894], [8.218, 13.166, 3.51], [5.172, 13.809, 9.984], [12.857, 10.622, 0.217], [8.718, 1.481, 10.572], [1.803, 13.161, 10.62], [14.174, 10.143, 11.073], [10.214, 9.511, 12.348], [0.239, 6.062, 2.286], [12.64, 6.917, 6.948], [0.8, 6.691, 9.302], [5.623, 4.052, 1.22], [4.215, 6.711, 3.488], [4.846, 7.509, 7.604], [3.183, 2.324, 12.989], [9.582, 4.941, 1.51], [10.618, 10.889, 9.105], [3.596, 11.25, 7.659], [8.887, 7.928, 8.514], [13.031, 2.566, 1.007], [8.965, 6.724, 4.97], [6.489, 5.209, 10.206], [0.309, 0.925, 5.152], [1.345, 4.607, 5.938], [2.654, 2.094, 2.528], [8.852, 1.408, 14.419], [11.299, 0.191, 7.156], [6.707, 7.32, 14.145], [10.038, 4.181, 7.989], [7.889, 2.546, 4.701], [4.524, 13.965, 5.196], [10.22, 5.426, 12.114]]}}, "run_times": ["melt and quench on a learned NEP in LAMMPS, and an anneal on PET-MAD-S 1.6, 6 runs (97 to 103 atoms): 730 to 1,059 s each on 4 vCPUs (AMD EPYC, Intel Xeon).", "r²SCAN+rVV10 relaxation in VASP, 6 runs (97 to 103 atoms): 536 to 1,422 s each on 16 vCPUs (AMD EPYC, Intel Xeon).", "r²SCAN response to a field in VASP, 3 runs (97 to 103 atoms): 2,798 to 3,577 s each on 16 vCPUs (AMD EPYC).", "r²SCAN+rVV10 force constants in VASP, 3 runs (97 to 103 atoms): 661 to 950 s each on 16 vCPUs (AMD EPYC, Intel Xeon).", "r²SCAN+rVV10 elastic constants in VASP, 6 runs (97 to 103 atoms): 694 to 1,572 s each on 16 vCPUs (AMD EPYC).", "HSE06 levels in VASP, 4 runs (97 to 103 atoms): 201 to 470 s each on 16 vCPUs (AMD EPYC, Intel Xeon).", "r²SCAN optical spectrum in VASP, 4 runs (97 to 103 atoms): 552 to 908 s each on 16 vCPUs (AMD EPYC, Intel Xeon).", "r²SCAN response to a field in VASP, with no result: 105 s on 16 vCPUs (AMD EPYC)."]}